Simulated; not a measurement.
{"formula": "LiClO4", "space_group": "Pnma", "property": "electric field gradients and quadrupole couplings", "method": {"name": "r²SCAN", "program": "dft", "known_error": "In our tests on 74 crystals, 83 quadrupole couplings of various elements lay typically 10% from the measured ones, and within 25% four times in five, though small ones can be far off."}, "notes": ["The gradients are for atoms at rest. Vzz is the tensor's principal value of largest size. A coupling is the size of eQVzz/h, for the isotope's tabulated quadrupole moment Q (Stone, IAEA, INDC(NDS)-0833, 2021). A site's number counts its element's sites in the structure's order.", "The remaining notes are on the crystal's structure and ground state.", "The gap in r²SCAN is typically 20 to 30% too narrow, by our tests."], "caution": "The crystal's structure or ground state is in some doubt; see the notes after the results.", "structure": {"cell": {"a": 8.653, "b": 6.776, "c": 4.826}, "sites": [["Li", "4a", 0, 0, 0], ["Cl", "4c", 0.1823, 0.25, 0.4642], ["O", "4c", 0.1301, 0.25, 0.7487], ["O", "4c", 0.3508, 0.25, 0.4545], ["O", "8d", 0.128, 0.0746, 0.3274]], "relaxed_in": "r²SCAN", "starting_structure": "a measured one from the Crystallography Open Database"}, "values": {"sites": {"Li": {"Vzz_1e21_V_per_m2": 0.098, "asymmetry": 0.66, "isotope": "7Li", "quadrupole_coupling_size_MHz": 0.095, "highest_NQR_line_MHz": 0.051}, "Cl": {"Vzz_1e21_V_per_m2": -0.84, "asymmetry": 0.45, "Vzz_axis": "at 58° to its shortest bond (to O)", "isotope": "35Cl", "quadrupole_coupling_size_MHz": 1.66, "highest_NQR_line_MHz": 0.857}, "O1": {"Vzz_1e21_V_per_m2": 19.9, "asymmetry": 0.04, "isotope": "17O", "quadrupole_coupling_size_MHz": 12.3, "highest_NQR_line_MHz": 3.69}, "O2": {"Vzz_1e21_V_per_m2": 20.2, "asymmetry": 0.07, "isotope": "17O", "quadrupole_coupling_size_MHz": 12.5, "highest_NQR_line_MHz": 3.75}, "O3": {"Vzz_1e21_V_per_m2": 19.6, "asymmetry": 0.06, "isotope": "17O", "quadrupole_coupling_size_MHz": 12.1, "highest_NQR_line_MHz": 3.63}}}, "ground_state": {"method": "r²SCAN", "program": "dft", "energy_above_hull_meV_per_atom": 64, "magnetic_order": "none"}, "notes_on_the_results": {"notes": ["By Löwdin's projections, Cl's p orbital along the axis of Vzz holds 1.01 electrons, and the two across it 1.00 each on average. These counts move charge from anions to cations, so they compare only between sites with like neighbours, and to about 0.03 electron. In our tests an imbalance of under 0.2 electron followed the gradient poorly.", "The remaining notes are on the crystal's structure and ground state.", "Learned potentials relaxed some other structures of this formula and put them higher, and DFT didn't calculate them, so one may still be lower."]}, "run_times": {"this_property": ["r²SCAN single point with electric field gradients (24 atoms, 144 k-points): 6 s on 16 vCPUs (AMD EPYC).", "r²SCAN single point (24 atoms, 144 k-points): 12 s on 16 vCPUs (AMD EPYC).", "Together these used 4.8 vCPU-minutes."]}}